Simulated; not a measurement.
{"formula": "ZnPtF6", "space_group": "R-3", "property": "lattice thermal conductivity", "of": {"temperature_K": 300}, "method": {"name": "the phonons' Boltzmann equation with three-phonon, four-phonon and isotope scattering, and wave-like tunnelling between branches, on forces from r²SCAN", "program": "The DFT code, phono3py 4.13 and FourPhonon 1.3, with our own scripts for the force constants", "known_error": "In our test of r²SCAN near 300 K on 44 crystals that are bonded in three dimensions, it lay typically 13% above single crystals' measured values and 50% above polycrystals', and one in ten was off by a factor of 2."}, "notes": ["The conductivity is a mean over directions, for the perfect lattice as it is at 0 K, whether or not that survives to this temperature.", "The force constants were fitted to the forces in 170 randomly displaced supercells, with Born charges found by perturbation theory with r²SCAN.", "The strongest bonds set the cubic forces' share, which says little of a loosely held atom.", "The carriers' medians are weighted by the heat that each mode carries, and that of the free path needn't be the product of the other two. These medians follow whichever modes still carry the heat, so more scattering can raise them.", "Branches are counted from the lowest at each wavevector.", "The phonons' mesh has 1,089 wavevectors, and a listed mode's share of the heat is that of all its equivalent wavevectors together. The modes nearest Γ also stand for the longer waves that the mesh misses, so their shares, and those of the lowest frequencies, depend on the mesh.", "Tunnelling between branches is in the conductivity, and is left out of the shares of the heat and of the medians.", "The grains' walls are taken to scatter every phonon. The values by axis within one grain have the bulk crystal's tunnelling.", "Wavevectors q are in the reciprocal axes of the conventional cell.", "The values leave out spin–orbit coupling.", "The remaining notes are on the crystal's structure and ground state.", "In our tests on compounds of Rh, Ir, Pd, Pt or Au with oxygen or a halogen, the gap in r²SCAN was typically 30 to 50% narrower than HSE06's, which may itself be too wide.", "With spin–orbit coupling a gap in r²SCAN is usually too narrow, so it needn't be nearer the real one than the gap without."], "structure": {"cell": {"a": 4.97, "c": 13.79}, "sites": [["Zn", "3a", 0, 0, 0], ["Pt", "3b", 0, 0, 0.5], ["F", "18f", 0.0084, 0.3555, 0.2489]], "relaxed_in": "r²SCAN", "starting_structure": "a measured one from the Crystallography Open Database"}, "values": {"conductivity_W_per_m_K": 6.9, "conductivity_by_axis_W_per_m_K": {"a": 6.0, "b": 6.0, "c": 8.6}, "isotopically_pure_conductivity_W_per_m_K": 6.9, "conductivity_in_100_nm_grains_W_per_m_K": 5.2, "conductivity_by_axis_within_one_100_nm_grain_W_per_m_K": {"a": 4.6, "b": 4.6, "c": 6.3}, "frequency_below_which_heat_is_carried_in_100_nm_grains_cm-1": {"50%": 65, "90%": 155}, "percent_of_heat_by_the_lowest_three_branches_in_100_nm_grains": 83, "lattice_thermal_diffusivity_mm2_per_s": 2.5, "isochoric_heat_capacity_MJ_per_m3_K": 2.77, "heat_carriers": {"median_free_path_nm": 23, "median_speed_km_per_s": 2.5, "median_lifetime_ps": 9.3, "percent_of_heat_capacity_that_carries_half_the_heat": 2.4}, "frequency_below_which_heat_is_carried_cm-1": {"50%": 58, "90%": 130}, "percent_of_heat_by_frequency_cm-1": {"0 to 20": 9, "20 to 40": 21, "40 to 60": 24, "60 to 80": 22, "80 to 100": 10, "100 to 120": 2, "120 to 140": 2, "140 to 160": 2, "160 to 180": 2, "180 to 200": 1, "over 200": 4}, "percent_of_heat_by_branch": {"1": 35, "2": 31, "3": 22, "4": 1, "5": 1, "6": 3, "7 to 24": 7}, "modes_that_carry_the_most_heat": [{"branch": 2, "at": "q = (1/11, 0, 0)", "equivalent_wavevectors": 6, "frequency_cm-1": 16, "speed_km_per_s": 3.1, "lifetime_ps": 64, "percent_of_heat": 3.6}, {"branch": 3, "at": "q = (1/11, 0, 0)", "equivalent_wavevectors": 6, "frequency_cm-1": 25, "speed_km_per_s": 4.1, "lifetime_ps": 27, "percent_of_heat": 2.6}, {"branch": 1, "at": "q = (1/11, 0, 0)", "equivalent_wavevectors": 6, "frequency_cm-1": 15, "speed_km_per_s": 2.5, "lifetime_ps": 64, "percent_of_heat": 2.4}, {"branch": 2, "at": "q = (0, 1/11, 1/3)", "equivalent_wavevectors": 6, "frequency_cm-1": 20, "speed_km_per_s": 2.6, "lifetime_ps": 56, "percent_of_heat": 2.1}, {"branch": 1, "at": "q = (0, 1/11, 1/3)", "equivalent_wavevectors": 6, "frequency_cm-1": 19, "speed_km_per_s": 2.2, "lifetime_ps": 50, "percent_of_heat": 1.3}, {"branch": 3, "at": "q = (1/11, 0, 1/3)", "equivalent_wavevectors": 6, "frequency_cm-1": 41, "speed_km_per_s": 3.8, "lifetime_ps": 15, "percent_of_heat": 1.2}, {"branch": 1, "at": "q = (1/11, 0, 1/3)", "equivalent_wavevectors": 6, "frequency_cm-1": 17, "speed_km_per_s": 1.7, "lifetime_ps": 71, "percent_of_heat": 1.2}, {"branch": 3, "at": "q = (0, 0, 1/3)", "equivalent_wavevectors": 2, "frequency_cm-1": 31, "speed_km_per_s": 3.8, "lifetime_ps": 31, "percent_of_heat": 1.1}], "heat_capacity_weighted_anharmonic_linewidth_percent_of_frequency": 2.7, "cubic_forces_at_classical_thermal_displacements_percent_of_harmonic": 17, "four_phonon_percent_of_heat_carrying_phonons_scattering": 9, "tunnelling_percent_of_conductivity": 4}, "ground_state": {"method": "r²SCAN", "program": "dft", "energy_above_hull_meV_per_atom": 0, "magnetic_order": "none"}, "notes_on_the_results": {"notes": ["The conductivity would be 10% higher without four-phonon scattering, and unchanged in the relaxation-time approximation.", "Our own correction for the longest sound waves, which phono3py's mesh samples poorly, gives 8% of the conductivity.", "Tunnelling isn't calculated again for the mean values without four-phonon scattering, with one isotope of each element and in grains, but is held at 0.30 W/(m K).", "By the fitted force constants, the lowest optical mode at Γ is 142 cm⁻¹, with 100% of its kinetic energy on F; and the lowest mode of the waves that double the cell, at q = (0, 1/2, 1), is 61 cm⁻¹, with 56% of its kinetic energy on Pt, 24% on F and 19% on Zn.", "A separate calculation of its harmonic spectrum, by frozen waves, found no imaginary mode at its own wavevectors."]}, "run_times": {"this_property": ["Drawing of randomly displaced supercells: 1 s on 4 vCPUs (AMD EPYC).", "r²SCAN single point, 174 runs: from 7 s (24 atoms, 9 k-points) to 24 s (40 atoms, 12 k-points) on 4 vCPUs (AMD EPYC), summing to 44 min.", "r²SCAN DFPT permittivity and Born charges with their ground state (8 atoms, 196 k-points, further k-points of its own for the field's response): 9 s on 16 vCPUs (AMD EPYC).", "phono3py and FourPhonon, phonon Boltzmann transport with three-phonon scattering and randomly sampled four-phonon processes, after a fit of force constants to given forces (8 atoms, 1,089 three-phonon q-points): 3.3 min on 16 vCPUs (AMD EPYC).", "Together these used 3.9 vCPU-hours."]}}